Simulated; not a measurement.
{"formula": "Ru3Al2B2", "space_group": "Cmmm", "property": "vacancy", "of": {"defect": "Al vacancy", "ends_as": "B on Al's site, 3.9 Å from a vacancy of B", "charge": 0}, "method": {"name": "r²SCAN supercell, relaxed in a fixed cell", "program": "dft", "known_error": "In 25 pure metals the vacancy's energy was 0.3 eV from the measured one on average and up to 1.1 eV off; no alloy or metallic compound was checked, and of magnetic compounds only two oxides, whose O vacancies were 0.3 and 0.9 eV too high."}, "notes": ["It is in a supercell of 70 atoms that repeats every 9.3 Å.", "In the compound the chemical potential of Al is at most its element's, and wherever it is lower, the vacancy costs less by as much."], "values": {"formation_energy_with_its_atom_put_in_its_element_eV": 0.79, "the_same_with_no_atom_moved_eV": 2.94, "element_as": "fcc Al (space group Fm-3m)", "change_of_net_moment_muB": 0.0}, "structure": {"cell": {"a": 3.022, "b": 17.645, "c": 2.921}, "sites": [["Ru", "2a", 0, 0, 0], ["Ru", "4i", 0, 0.1749, 0], ["Al", "4j", 0, 0.4211, 0.5], ["B", "4j", 0, 0.2779, 0.5]], "relaxed_in": "r²SCAN", "starting_structure": "a calculated one from the Materials Project"}, "ground_state": {"method": "r²SCAN", "program": "dft", "energy_above_hull_meV_per_atom": 81, "magnetic_order": "none"}, "notes_on_the_results": {"notes": ["Relaxing moves the nearest atoms: 8 Ru by between 0.09 Å inwards and 0.03 Å outwards; 1 B by 0.04 Å inwards; 5 Al by up to 0.16 Å outwards. One B atom moves into the empty site and leaves its own, so the defect is an antisite, 3.9 Å from a vacancy of B. The distances that shorten by 0.4 Å or more, to under 3.6 Å, are 2 B–Ru from 4.45 to 2.11 Å, 2 B–Ru from 6.17 to 2.12 Å, 1 Al–B from 6.11 to 2.18 Å, 2 B–Ru from 4.83 to 3.27 Å, 2 Al–B from 4.90 to 3.03 Å, 1 Al–B from 6.55 to 3.15 Å and 2 more, which may include new bonds.", "A learned potential (PET-OMat) gave DFT its first guess, and found no other low minimum by pushing the atoms around this vacancy. The potential also relaxed nearby atoms of other elements into the empty site. Only its lowest result was a further starting structure for DFT, with one B moved in from 3.9 Å away, though the nearest B lies at 2.5 Å. That led to the lowest form, in which that B ends 0.8 Å from the site. A form with the site still empty could persist behind a barrier, which wasn't calculated. Such a search can miss a still lower form. Also relaxed: the same site from its first guess, 2.03 eV higher (its largest move is B's 0.05 Å)."]}, "run_times": {"this_property": ["The learned potential PET-OMat, relaxations of a supercell with a vacancy (69 atoms, 1 defect position): 30 s on 16 vCPUs (AMD EPYC).", "r²SCAN relaxation in a fixed cell (69 atoms, 3×3×3 k-mesh, 4 steps): 56 s on 16 vCPUs (AMD EPYC).", "r²SCAN single point, 5 runs: from 26 s (7 atoms, 2,100 k-points) to 4.8 min (69 atoms, 210 k-points) on 16 vCPUs (AMD EPYC), summing to 9.6 min.", "r²SCAN single point (7 atoms, 270 k-points): 15 s on 4 vCPUs (Intel Xeon).", "r²SCAN relaxation in a fixed cell, 2 runs (3×3×3 k-mesh, 5 steps): 1.7 min (70 atoms) and 2.0 min (69 atoms) on 16 vCPUs (Intel Xeon).", "r²SCAN single point, 2 runs (69 atoms, 3×3×3 k-mesh, spin-polarised): 12 to 19 min each on 4 vCPUs (Intel Xeon).", "r²SCAN single point (69 atoms, 210 k-points): 10 min on 16 vCPUs (Intel Xeon).", "Together these used 8.9 vCPU-hours.", "Its runs, timed or not, include those on the perfect crystal, but not any shared ones behind its element's energy.", "Besides those, the learned potential PET-OMat, relaxations with an atom of another element moved into the empty site: 9 min on 16 vCPUs (AMD EPYC), for 64 vacancies at once."]}}